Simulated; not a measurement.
{"formula": "Au2BiTe", "space_group": "R-3m", "property": "optical response and colour of a metal", "method": {"name": "r²SCAN+rVV10", "program": "dft", "known_error": "In our tests on 21 metals, its reflectance near 633 nm missed the measured one by 4 percentage points in the median, but by 19 to 28 in copper, TiN and AuAl₂, and in an earlier test by 38 in VN."}, "notes": ["The spectrum is that of independent particles, without local fields or spin–orbit coupling. The free electrons' damping isn't calculated, but taken as 0.1 eV. The transitions between bands are smeared by 0.1 eV, and their lifetimes, which would smooth peaks and dips, are left out.", "A reflectance is a flat surface's at normal incidence, and the colour is that of its mirror reflection in daylight. They and ε are means over polarisations. The film is free-standing and has that mean ε, and the sunlight is AM1.5G. The sphere is far smaller than the wavelength, and a value for a range is a mean over photon energy.", "r²SCAN+rVV10 puts the filled d bands of Au too high, so any transitions from them begin too low, in a true metal by some tenths of an eV.", "The lowest plasmon is taken as the first energy at which ε₁ rises through zero with an ε₂ under 2, or under 5 if that zero is sharp. The strongest peak of energy loss can lie far higher."], "values": {"unscreened_plasma_energy_of_free_electrons_eV": 7.49, "least_unscreened_plasma_energy_over_polarisations_eV": 7.43, "polarisation_of_plasmon_and_onset": "none, as they are those of the mean ε", "lowest_plasmon_eV": 7.36, "interband_onset_eV": null, "reflectance_percent": {"450 nm": 73, "550 nm": 73, "633 nm": 75, "650 nm": 76}, "permittivity_at_633_nm": {"ε1": -19, "ε2": 20}, "interband_ε2": {"0.5 eV": 112, "0.75 eV": 91, "1 eV": 48, "1.25 eV": 30, "1.5 eV": 26, "2 eV": 19, "3 eV": 9.9, "5 eV": 3.9}, "plasmonic_quality_−ε1/ε2_at_633_nm": 0.97, "colour_CIELAB": {"L*": 88, "a*": 1, "b*": 0, "C*": 1}, "sunlight_absorbed_by_an_opaque_piece_percent": 21, "daylight_through_a_10_nm_film_percent": 18, "width_of_hyperbolic_range_eV": 0.0, "absorption_of_a_small_sphere_in_water_um2_per_um3": {"400 to 700 nm": 11, "700 to 1350 nm": 2.3}, "mean_interband_ε2_from_800_to_2500_nm": 57}, "structure": {"cell": {"a": 4.142, "c": 19.674}, "sites": [["Au", "6c", 0, 0, 0.2477], ["Bi", "3a", 0, 0, 0], ["Te", "3b", 0, 0, 0.5]], "relaxed_in": "r²SCAN+rVV10", "starting_structure": "a calculated one from the Alexandria database"}, "ground_state": {"method": "r²SCAN+rVV10", "program": "dft", "energy_above_hull_meV_per_atom": 114, "magnetic_order": "none"}, "notes_on_the_results": {"notes": ["The free electrons' plasma energy is 7.49 eV (7.5 across c and 7.4 along c). With the transitions between bands, the lowest plasmon lies at 7.36 eV, where the mean ε₁ rises through zero and ε₂, with the free electrons' part, is 1.8. By axis, the lowest plasmons are: 7.44 eV across c and 7.06 eV along c.", "Up to 8 eV, the mean ε₂ of the transitions between bands has a local peak of 112 at 0.5 eV. It is already over 1 at 0.3 eV, the lowest energy that is looked at, so no onset is given. A clear window, in which it stays under 1 just above the plasmon, is looked for only where the plasmon lies under 5 eV.", "At 633 nm, depending on the polarisation, it reflects 73% across c and 79% along c, a contrast of 6 points.", "The absorption of a small sphere of it in water has no strong, clear peak between 0.5 and 5 eV, but rises to 136 μm² per μm³ by 5 eV. The sphere's plasmon needs ε₁ near −3.5 and a small ε₂.", "From 7.07 eV to 7.44 eV, ε₁ is negative for one polarisation and positive for another, and that is the widest of several such stretches. But to count as hyperbolic it has to be larger in size than ε₂ in both, and no such range is 0.05 eV wide. Within that stretch it comes nearest at 7.34 eV, where ε is −0.25 + 1.5i across c and 0.37 + 2.3i along c."]}, "run_times": {"this_property": ["r²SCAN+rVV10 single point with independent-particle optics (4 atoms, 784 k-points, 64 bands, k·p interpolation between the k-points): 95 s on 4 vCPUs (Intel Xeon)."]}}